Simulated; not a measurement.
{"formula": "La3N2Se", "space_group": "Cmcm", "property": "a calculation that gave no result", "of": {"calculation": "magnetocrystalline anisotropy", "settings": {"functional": "r2SCAN", "self-consistent": false}}, "method": {"name": "magnetocrystalline anisotropy, for the crystal as relaxed in r²SCAN", "program": "dft"}, "caution": "The crystal's structure or ground state is in some doubt; see the notes after the results.", "structure": {"cell": {"a": 4.041, "b": 13.482, "c": 10.062}, "sites": [["La", "4c", 0, 0.0647, 0.25], ["La", "8f", 0, 0.3801, 0.0631], ["N", "4a", 0, 0, 0], ["N", "4c", 0, 0.4729, 0.25], ["Se", "4c", 0, 0.7486, 0.25]], "relaxed_in": "r²SCAN", "starting_structure": "a calculated one from the Alexandria database"}, "ground_state": {"method": "r²SCAN", "program": "dft", "energy_above_hull_meV_per_atom": 59, "magnetic_order": "ferromagnetic"}, "notes_on_the_results": {"notes": ["The anisotropy is not settled, since the spins' response to spin–orbit coupling could not be solved.", "The remaining notes are on the crystal's structure and ground state.", "The crystal lies 59 meV per atom above another structure of this formula, one from OQMD in space group P-3m1.", "DFT often gives a metal weak moments that the real one lacks, so this one's may not be real."]}, "run_times": {"this_calculation": ["r²SCAN single point with force-theorem magnetic anisotropy, stopped by an error, 2 runs (12 atoms, 144 k-points, spin-polarised): 77 s to 1.8 min each on 16 vCPUs."]}}